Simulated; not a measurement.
{"formula": "CsRbGa2As2O7", "space_group": "Imm2", "property": "electric field gradients and quadrupole couplings", "method": {"name": "r²SCAN", "program": "dft", "known_error": "In our tests on 74 crystals, 83 quadrupole couplings of various elements lay typically 10% from the measured ones, and within 25% four times in five, though small ones can be far off."}, "notes": ["The gradients are for atoms at rest. Vzz is the tensor's principal value of largest size. A coupling is the size of eQVzz/h, for the isotope's tabulated quadrupole moment Q (Stone, IAEA, INDC(NDS)-0833, 2021). A site's number counts its element's sites in the structure's order.", "The remaining notes are on the crystal's structure and ground state.", "The gap in r²SCAN is typically 20 to 30% too narrow, by our tests."], "structure": {"cell": {"a": 5.58, "b": 9.979, "c": 8.884}, "sites": [["Cs", "2a", 0, 0, 0], ["Rb", "2b", 0, 0.5, 0.1546], ["Ga", "4d", 0, 0.3362, 0.7454], ["As", "4d", 0, 0.2103, 0.4167], ["O", "2b", 0, 0.5, 0.8325], ["O", "4d", 0, 0.3498, 0.5384], ["O", "8e", 0.2374, 0.267, 0.2993]], "relaxed_in": "r²SCAN", "starting_structure": "a calculated one from the Open Quantum Materials Database"}, "values": {"sites": {"Cs": {"Vzz_1e21_V_per_m2": 13.6, "asymmetry": 0.69, "isotope": "133Cs", "quadrupole_coupling_size_MHz": 1.12, "highest_NQR_line_MHz": 0.229}, "Rb": {"Vzz_1e21_V_per_m2": 5.19, "asymmetry": 0.27, "isotope": "87Rb", "quadrupole_coupling_size_MHz": 16.8, "highest_NQR_line_MHz": 8.48}, "Ga": {"Vzz_1e21_V_per_m2": -2.69, "asymmetry": 0.07, "isotope": "69Ga", "quadrupole_coupling_size_MHz": 11.1, "highest_NQR_line_MHz": 5.57}, "As": {"Vzz_1e21_V_per_m2": -24.4, "asymmetry": 0.07, "Vzz_axis": "at 57° to its shortest bond (to O)", "isotope": "75As", "quadrupole_coupling_size_MHz": 184, "highest_NQR_line_MHz": 92.0}, "O1": {"Vzz_1e21_V_per_m2": 8.7, "asymmetry": 0.52, "isotope": "17O", "quadrupole_coupling_size_MHz": 5.39, "highest_NQR_line_MHz": 1.54}, "O2": {"Vzz_1e21_V_per_m2": 9.99, "asymmetry": 0.5, "isotope": "17O", "quadrupole_coupling_size_MHz": 6.19, "highest_NQR_line_MHz": 1.78}, "O3": {"Vzz_1e21_V_per_m2": 9.73, "asymmetry": 0.56, "isotope": "17O", "quadrupole_coupling_size_MHz": 6.02, "highest_NQR_line_MHz": 1.71}}}, "ground_state": {"method": "r²SCAN", "program": "dft", "energy_above_hull_meV_per_atom": 1, "magnetic_order": "none"}, "notes_on_the_results": {"notes": ["Among the atoms of As, Vzz lies along 2 different directions.", "By Löwdin's projections, As's p orbital along the axis of Vzz holds 1.02 electrons, and the two across it 0.60 each on average. These counts move charge from anions to cations, so they compare only between sites with like neighbours, and to about 0.03 electron. In our tests such counts followed large changes of a gradient, but not always those of about 10%."]}, "run_times": {"this_property": ["r²SCAN single point with electric field gradients (13 atoms, 192 k-points): 36 s on 4 vCPUs (Intel Xeon).", "r²SCAN single point (13 atoms, 192 k-points): 48 s on 4 vCPUs (Intel Xeon).", "Together these used 5.6 vCPU-minutes."]}}